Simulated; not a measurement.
{"formula": "Er2Os3Ga10", "space_group": "P4/mbm", "property": "Mössbauer parameters", "of": {"nucleus": "189Os"}, "method": {"name": "r²SCAN", "program": "our DFT code", "known_error": "These runs use's own PAW data, which differ from the ground state's."}, "notes": ["The parameters are for atoms at rest. Velocities are for the γ ray of 36.2 keV. The coupling is eQVzz, for the ground level's tabulated quadrupole moment Q of +860 mb (Stone, IAEA, INDC(NDS)-0833, 2021). A site's number counts its element's sites in the structure's order.", "The isomer shift is against a source of ¹⁸⁹Ir, from the density at the nucleus by a straight line that is fitted to the measured shifts of 5 sites. So few sites, none of them in an alloy, make the known error itself unsure, and three of them are complex ions, which we calculated in salts of our own choice. We haven't compared this nucleus's calculated couplings with measured ones. Any hyperfine field from the 4f moments of Er is left out.", "Spin–orbit coupling is left out, which can move the gradients at and beside Os. In our tests it moved some heavy elements' by next to nothing, and Bi's in Bi₂Se₃ by over half.", "The remaining notes are on the crystal's structure and ground state.", "Er is calculated as trivalent, with its 4f electrons held in the core, so their moment and levels are left out. Its PAW file is pslibrary's, regenerated with an added f projector that was set by agreement with VASP.", "The ground state's values with spin–orbit coupling are our DFT code's without it, plus the changes that VASP finds in r²SCAN, since our DFT code can't add it with our PAW files that hold 4f electrons in the core."], "structure": {"cell": {"a": 8.806, "c": 6.355}, "sites": [["Er", "4g", 0.1829, 0.6829, 0], ["Os", "2a", 0, 0, 0], ["Os", "4h", 0.1787, 0.6787, 0.5], ["Ga", "4f", 0, 0.5, 0.2844], ["Ga", "16l", 0.061, 0.2069, 0.2935]], "relaxed_in": "r²SCAN", "starting_structure": "a calculated one from the Materials Project"}, "values": {"sites": {"Os1": {"isomer_shift_mm_per_s": 0.59, "quadrupole_coupling_mm_per_s": 2.66, "Vzz_1e21_V_per_m2": 3.73, "asymmetry": 0, "Vzz_axis": "along c"}, "Os2": {"isomer_shift_mm_per_s": 0.73, "quadrupole_coupling_mm_per_s": -1.43, "Vzz_1e21_V_per_m2": -2.0, "asymmetry": 0.35, "Vzz_axis": "along c"}}, "mean_isomer_shift_mm_per_s": 0.68}, "ground_state": {"method": "r²SCAN", "program": "our DFT code", "energy_above_hull_meV_per_atom": 0, "magnetic_order_without_4f_moments": "none"}, "notes_on_the_results": {"notes": ["By Löwdin's projections in our DFT code, Os1's d orbitals hold 7.17 electrons, and dxy + dx²−y² − (dxz + dyz)/2 − dz² is +0.05, with z along the axis of Vzz; Os2's d orbitals hold 7.20 electrons, and dxy + dx²−y² − (dxz + dyz)/2 − dz² is −0.07, with z along the axis of Vzz. These counts move charge from anions to cations, so they compare only between sites with like neighbours, and to about 0.03 electron. A positive imbalance makes Vzz more positive, but uneven p orbitals, which aren't counted, often outweigh it."]}, "run_times": {"this_property": ["Our DFT code, r²SCAN single point with electric field gradients (30 atoms, 200 k-points): 80 s on 4 vCPUs (Intel Xeon).", "Our DFT code, r²SCAN single point with electric field gradients on a coarser k-mesh as a check (30 atoms, 175 k-points): 2.3 min on 4 vCPUs (Intel Xeon).", "Our DFT code, r²SCAN single point (30 atoms, 180 k-points): 54 s on 16 vCPUs (Intel Xeon).", "Together these used 29 vCPU-minutes."]}}